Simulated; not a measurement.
{"formula": "Ba2PtAg", "space_group": "P2_1/m", "property": "optical response and colour of a metal", "method": {"name": "r²SCAN", "program": "dft", "known_error": "In our tests on 21 metals, its reflectance near 633 nm missed the measured one by 4 percentage points in the median, but by 19 to 28 in copper, TiN and AuAl₂, and in an earlier test by 38 in VN."}, "notes": ["The spectrum is that of independent particles, without local fields or spin–orbit coupling. The free electrons' damping isn't calculated, but taken as 0.1 eV. The transitions between bands are smeared by 0.1 eV, and their lifetimes, which would smooth peaks and dips, are left out.", "A reflectance is a flat surface's at normal incidence, and the colour is that of its mirror reflection in daylight. They and ε are means over polarisations. The film is free-standing and has that mean ε, and the sunlight is AM1.5G. The sphere is far smaller than the wavelength, and a value for a range is a mean over photon energy. The dip is the lowest clear local minimum from 390 to 750 nm, and its place is only rough.", "r²SCAN puts the filled d bands of Ag too high, so any transitions from them begin too low, in a true metal by some tenths of an eV.", "The lowest plasmon is taken as the first energy at which ε₁ rises through zero with an ε₂ under 2, or under 5 if that zero is sharp. The strongest peak of energy loss can lie far higher."], "structure": {"cell": {"a": 6.516, "b": 4.718, "c": 9.035, "beta": 110.92}, "sites": [["Ba", "2e", 0.2167, 0.25, 0.4398], ["Ba", "2e", 0.2329, 0.25, 0.9216], ["Pt", "2e", 0.6404, 0.25, 0.2853], ["Ag", "2e", 0.6444, 0.25, 0.7833]], "relaxed_in": "r²SCAN", "starting_structure": "a calculated one from the Alexandria database"}, "values": {"unscreened_plasma_energy_of_free_electrons_eV": 3.34, "least_unscreened_plasma_energy_over_polarisations_eV": 3.02, "polarisation_of_plasmon_and_onset": "in the direction in which the crystal conducts best", "lowest_plasmon_eV": 5.95, "interband_onset_eV": null, "reflectance_percent": {"450 nm": 38, "550 nm": 39, "633 nm": 44, "650 nm": 45}, "permittivity_at_633_nm": {"ε1": -0.13, "ε2": 12}, "dip_in_reflectance": {"wavelength_nm": 490, "reflectance_percent": 35}, "interband_ε2": {"0.5 eV": 18, "0.75 eV": 10, "1 eV": 11, "1.25 eV": 12, "1.5 eV": 15, "2 eV": 11, "3 eV": 9.3, "5 eV": 3.8}, "plasmonic_quality_−ε1/ε2_at_633_nm": 0.01, "colour_CIELAB": {"L*": 69, "a*": 5, "b*": 3, "C*": 6}, "sunlight_absorbed_by_an_opaque_piece_percent": 55, "daylight_through_a_10_nm_film_percent": 43, "width_of_hyperbolic_range_eV": 0.0, "absorption_of_a_small_sphere_in_water_um2_per_um3": {"400 to 700 nm": 21, "700 to 1350 nm": 9.1}, "mean_interband_ε2_from_800_to_2500_nm": 12}, "ground_state": {"method": "r²SCAN", "program": "dft", "energy_above_hull_meV_per_atom": 23, "magnetic_order": "none"}, "notes_on_the_results": {"notes": ["The free electrons' plasma energy is 3.34 eV (3.5 along b, 3.4 at 3° from c and 3.0 nearly perpendicular to the bc plane). The plasmon is given for light polarised in the direction in which the crystal conducts best. That polarisation's ε₁ first rises through zero at 0.98 eV, but with an ε₂ of 11 that is too damped to count as a plasmon. The lowest zero that is sharp, or has little loss, is the plasmon at 5.95 eV.", "Up to 8 eV, the mean ε₂ of the transitions between bands has a local peak of 15 at 1.6 eV. For light polarised in the direction in which the crystal conducts best, the ε₂ of the transitions between bands is already over 1 at 0.3 eV, the lowest energy that is looked at, so no onset is given. A clear window, in which it stays under 1 just above the plasmon, is looked for only where the plasmon lies under 5 eV.", "At 633 nm, by axis, ε is −2.6 + 15i along b, 0.71 + 9.8i at 44° from c and 1.5 + 10i at 23° from a. Depending on the polarisation, the reflectance runs from 38 to 53%, a contrast of 14 points by the unrounded values.", "The absorption of a small sphere of it in water has no strong, clear peak between 0.5 and 5 eV, but rises to 109 μm² per μm³ by 5 eV. The sphere's plasmon needs ε₁ near −3.5 and a small ε₂.", "From 1.68 eV to 4.05 eV, ε₁ is negative for one polarisation and positive for another, and that is the widest of several such stretches. But to count as hyperbolic it has to be larger in size than ε₂ in both, and no such range is 0.05 eV wide. Within that stretch it comes nearest at 3.14 eV, where ε is −2.1 + 8.3i along b and 2.5 + 9.7i at 55° from a."]}, "run_times": {"this_property": ["r²SCAN single point with independent-particle optics (8 atoms, 240 k-points, 120-point k-mesh for the optics, 159 bands, k·p interpolation between the k-points): 2.0 min on 4 vCPUs (AMD EPYC)."]}}